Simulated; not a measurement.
{"formula": "Ni4BiSb12", "space_group": "Im-3", "property": "electric field gradients and quadrupole couplings", "method": {"name": "r²SCAN", "program": "our DFT code", "known_error": "In our tests on 74 crystals, 83 quadrupole couplings of various elements lay typically 10% from the measured ones, and within 25% four times in five, though small ones can be far off."}, "notes": ["The gradients are for atoms at rest. Vzz is the tensor's principal value of largest size. A coupling is the size of eQVzz/h, for the isotope's tabulated quadrupole moment Q (Stone, IAEA, INDC(NDS)-0833, 2021).", "Spin–orbit coupling is left out, which can move the gradients at and beside Bi and Sb. In our tests it moved some heavy elements' by next to nothing, and Bi's in Bi₂Se₃ by over half.", "The gradient at Ni is less sure than the known error says. In our repeats of gradients over 0.3 × 10²¹ V/m² that passed our other checks, our DFT code's and VASP's sizes differed by over a quarter at 17 of 48 sites of Ni and 12 of 44 of Ir, against 4% of all others."], "caution": "Some of these results are doubtful; see the notes after them.", "structure": {"cell": {"a": 9.26}, "sites": [["Ni", "8c", 0.25, 0.25, 0.25], ["Bi", "2a", 0, 0, 0], ["Sb", "24g", 0, 0.1574, 0.3345]], "relaxed_in": "r²SCAN", "starting_structure": "a calculated one from the Alexandria database"}, "values": {"sites": {"Ni": {"Vzz_1e21_V_per_m2": -1.98, "asymmetry": 0.0, "isotope": "61Ni", "quadrupole_coupling_size_MHz": 7.74, "highest_NQR_line_MHz": 3.87}, "Bi": {"Vzz_1e21_V_per_m2": 0.0}, "Sb": {"Vzz_1e21_V_per_m2": 11.2, "asymmetry": 0.91, "Vzz_axis": "at 84° to its shortest bond (to Ni)", "isotope": "121Sb", "quadrupole_coupling_size_MHz": 147, "highest_NQR_line_MHz": 39.5}}}, "ground_state": {"method": "r²SCAN", "program": "our DFT code", "energy_above_hull_meV_per_atom": 81, "magnetic_order": "none"}, "notes_on_the_results": {"notes": ["By Löwdin's projections, Sb's p orbital along the axis of Vzz holds 1.01 electrons, and the two across it 1.14 each on average. These counts move charge from anions to cations, so they compare only between sites with like neighbours, and to about 0.03 electron. In our tests an imbalance of under 0.2 electron followed the gradient poorly.", "At Ni, a coarser mesh of k-points may change the gradient by up to a quarter, or by 0.04 × 10²¹ V/m² where it is small.", "Where the asymmetry is near 1, Vzz's sign and axis say little."]}, "run_times": {"this_property": ["Our DFT code, r²SCAN single point with electric field gradients (17 atoms, 8×8×8 k-mesh): 12 s on 16 vCPUs (AMD EPYC).", "Our DFT code, r²SCAN single point with electric field gradients (17 atoms, 6×6×6 k-mesh): 41 s on 4 vCPUs (Intel Xeon).", "Our DFT code, r²SCAN single point (17 atoms, 6×6×6 k-mesh): 25 s on 4 vCPUs (AMD EPYC).", "Together these used 7.6 vCPU-minutes."]}}